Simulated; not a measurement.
{"formula": "Ta2Pt3Se8", "space_group": "Pbam", "property": "refractive index and optical absorption", "method": {"name": "r²SCAN by independent particles, moved to HSE06's gap, without excitons, local fields, phonons or spin–orbit coupling", "program": "dft", "known_error": "In our tests on 54 crystals with direct gaps over 1.2 eV, it missed the refractive index measured below the gap by 3% on average, while Abbe numbers were about a quarter too high, and absorption near the edge was often only half the measured."}, "notes": ["If p, d or f levels of Pt form a band edge, spin–orbit coupling mixes them, which can brighten a weak or forbidden transition, though not one that parity forbids, and can shrink the spread between polarisations.", "The onsets share the error of HSE06's gap. In our tests on nine compounds of Pd, Pt or Ir without moments, none an oxide, fluoride or chloride, HSE06 missed the measured gap by 0.3 eV on average, either way."], "caution": "Some of these results are doubtful; see the notes after them.", "values": {"refractive_index_at_long_wavelengths": 3.44, "electronic_permittivity": 11.8, "refractive_index_at_589_nm": 3.61, "refractive_index_at_589_nm_by_polarisation": {"along a": 3.68, "along b": 3.63, "along c": 3.53}, "birefringence_at_long_wavelengths": 0.038, "birefringence_at_589_nm": 0.152, "abbe_number": null, "onset_of_direct_absorption_at_1_per_μm_eV": 1.38, "onset_above_band_gap_eV": 0.2, "onset_of_direct_absorption_at_10_per_μm_eV": 1.77, "direct_absorption_at_589_nm_per_μm": 28, "efficiency_of_an_ideal_solar_cell_0.5_μm_thick_by_direct_absorption_percent": 27.2}, "structure": {"cell": {"a": 11.07, "b": 15.297, "c": 3.587}, "sites": [["Pt", "2a", 0, 0, 0], ["Pt", "4g", 0.1441, 0.2778, 0], ["Ta", "4h", 0.2006, 0.8749, 0.5], ["Se", "4g", 0.0308, 0.8418, 0], ["Se", "4g", 0.2216, 0.9996, 0], ["Se", "4h", 0.0667, 0.3747, 0.5], ["Se", "4h", 0.2347, 0.7085, 0.5]], "relaxed_in": "r²SCAN", "starting_structure": "a calculated one from the Materials Project"}, "ground_state": {"method": "r²SCAN", "program": "dft", "energy_above_hull_meV_per_atom": 0, "magnetic_order": "none"}, "notes_on_the_results": {"notes": ["Every transition is moved up by 0.43 eV, which makes the least direct gap 1.31 eV, as in HSE06. The band gap in HSE06 is 1.17 eV, and without phonons nothing is absorbed between the two.", "The transition across r²SCAN's least direct gap, at Γ, is forbidden or nearly so: its Kane energy 2|p|²/m is under 0.01 eV. The first transition at that point whose mean Kane energy is 1 eV or more lies 0.64 eV higher.", "Some polarisation reaches 1 per μm at 1.36 eV, and at 1.65 eV all of them do, a spread of 0.28 eV. By axis, it is first reached at 1.36 eV along a, 1.39 eV along b and 1.65 eV along c.", "Up to 8 eV, the mean ε₂, smoothed, has peaks of 11 at 2.0 eV and 12 at 3.4 eV.", "Light of 589 nm lies above the direct gap, so the index there is the real part of a complex one, which we haven't tested and which can change fast with the wavelength. The mean index doesn't rise from 656 nm to 486, where it is 4.68 and 3.57, so it has no Abbe number.", "Sunlight (AM1.5G) offers 41.3 mA/cm² above the band gap of 1.17 eV, of which a film 500 nm thick on a mirror, with no reflection at its front, absorbs 33.7 by direct transitions. With only the radiative loss of a perfect absorber with that gap, a film's efficiency would be 27.2%.", "Spin–orbit coupling, which is left out, narrows the least direct gap by 0.10 eV, and may move the onsets by as much.", "The remaining notes are on the crystal's structure and ground state.", "At its size, the gap in r²SCAN is typically 20 to 40% too narrow, by our tests, and can be under half the real one."]}, "run_times": {"this_property": ["HSE06 single point with band energies (26 atoms, 24 k-points, bands at 5 k-points): 78 s on 32 vCPUs (AMD EPYC).", "HSE06 single point (26 atoms, 24 k-points): 4.5 min on 32 vCPUs (AMD EPYC).", "r²SCAN single point with independent-particle optics, 2 runs (26 atoms, 60 k-points): 46 s (1 k-point for the optics, 88 empty bands) and 29 min (162 empty bands) on 16 vCPUs (AMD EPYC).", "Together these used 11 vCPU-hours."]}}